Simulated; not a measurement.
{"formula": "MgGeSb2", "space_group": "I-42d", "property": "surface energy and band edges", "of": {"face": "(1 1 0)", "termination": "Sb, with MgGe at 0.10 Å beneath it as cut"}, "method": {"name": "r²SCAN+rVV10 on a slab, with HSE06 for the band edges that are marked so", "program": "dft", "known_error": "In our tests on ten faces, ionisation energies were on average 0.4 eV off in HSE06 and 0.8 in r²SCAN, and up to 1.1 and 1.7 too low (MgO), and seven faces' affinities 0.3 and 0.4 eV off on average, and up to 0.9 and 1.2; the surface energy is untested."}, "notes": ["The band edges are the crystal's own, and leave out the face's states in the gap.", "The cut breaks 3.7 Ge–Sb (2.64 Å) and 3.7 Mg–Sb (2.81 Å) bonds per nm², for the two new faces together.", "The slab is bare and stoichiometric. A learned potential (PET-OMat) chose its cut and starting positions, from which r²SCAN+rVV10 relaxed it, with its middle held. A reconstruction may have been missed.", "The remaining notes are on the crystal's structure and ground state.", "Without spin–orbit coupling, a narrow gap in r²SCAN+rVV10 of a compound of Sb, Te, Hg or Tl can be too wide as well as too narrow.", "With spin–orbit coupling a gap in r²SCAN+rVV10 is usually too narrow, so it needn't be nearer the real one than the gap without."], "structure": {"cell": {"a": 6.41, "c": 12.089}, "sites": [["Mg", "4a", 0, 0, 0], ["Ge", "4b", 0, 0, 0.5], ["Sb", "8d", 0.2717, 0.25, 0.125]], "relaxed_in": "r²SCAN+rVV10", "starting_structure": "a calculated one from the Alexandria database", "slab": {"atoms": 40, "thickness_A": 22.7, "surface_cell": {"a": 7.56, "b": 7.56, "gamma": 106.3}}}, "values": {"surface_energy_J_per_m2": 0.64, "ionisation_energy_eV": 4.81, "electron_affinity_eV": 4.06, "ionisation_energy_hse06_eV": 4.93, "electron_affinity_hse06_eV": 3.93, "gap_at_face_eV": 0.34, "empty_surface_states_below_conduction_bottom_eV": 0.41, "tensile_surface_stress_averaged_over_directions_N_per_m": 0.7, "outer_atoms_move_out_from_slab_middle_A": {"Sb": 0.41}}, "ground_state": {"method": "r²SCAN+rVV10", "program": "dft", "energy_above_hull_meV_per_atom": 94, "magnetic_order": "none"}, "notes_on_the_results": {"notes": ["The values leave out spin–orbit coupling, which takes the crystal's gap from 0.75 to 0.59 eV, and can move both band edges."]}, "run_times": {"this_property": ["The learned potential PET-OMat, first guess at the structure, which DFT may not use (8 atoms): 10 s on 4 vCPUs (AMD EPYC).", "The learned potential PET-OMat, screening and relaxations of candidate slabs, 4 runs (at most 128 atoms): from 61 s (1 face) to 8.1 min (13 faces) on 16 vCPUs (AMD EPYC), summing to 12 min.", "r²SCAN+rVV10 single point, 29 runs: from 9 s (24 atoms, 9 k-points, cell with vacuum) to 3.4 min (64 atoms, 40 k-points, cell with vacuum) on 16 vCPUs (AMD EPYC), summing to 28 min.", "r²SCAN+rVV10 single point, 4 runs: from 16 s (8 atoms, 128 k-points) to 33 s (16 atoms, 90 k-points) on 4 vCPUs (AMD EPYC), summing to 91 s.", "r²SCAN+rVV10 relaxation in a fixed cell, 11 runs (cell with vacuum): from 23 s (24 atoms, 9 k-points, 6 steps) to 2.6 min (24 atoms, 30 k-points, 13 steps) on 16 vCPUs (AMD EPYC), summing to 16 min.", "r²SCAN+rVV10 single point with band energies, 4 runs (cell with vacuum): from 66 s (40 atoms, 16 k-points, bands at 20 k-points) to 3.0 min (64 atoms, 12 k-points, bands at 17 k-points) on 16 vCPUs (AMD EPYC), summing to 8.6 min.", "r²SCAN+rVV10 single point with band energies (8 atoms, 75 k-points, bands at 1 k-point): 7 s on 4 vCPUs (AMD EPYC).", "HSE06 single point with band energies (8 atoms, 75 k-points, bands at 3 k-points): 30 s on 16 vCPUs (AMD EPYC).", "HSE06 single point, 4 runs (cell with vacuum): from 87 s (24 atoms, 9 k-points) to 6.0 min (48 atoms, 6 k-points) on 16 vCPUs (AMD EPYC), summing to 14 min.", "Together these used 21 vCPU-hours.", "These runs were for 7 cuts of its faces together."]}}